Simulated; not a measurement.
{"title": "A matched pair for the selective deposition of Ru: Ru(EtCp)₂, with iPrOH as the inhibitor, on Cu(111) and on SiOCH", "precursor": "Ru(EtCp)₂ [bis(ethylcyclopentadienyl)ruthenium]", "inhibitor": "iPrOH [isopropanol]", "co-reactant": "H₂ [hydrogen]", "series": ["Selective deposition: Ru(EtCp)₂ [bis(ethylcyclopentadienyl)ruthenium], after each inhibitor, on two surfaces. The first is bare Cu(111), and the second is methylated amorphous SiO₂ (a model of SiOCH), with 2.8 Si–CH₃ and 1.4 OH per nm²"], "method": "Plane-wave PAW DFT, on periodic slabs. Learned potentials quenched any glass and proposed the poses and paths, and r²SCAN+rVV10 refined the lowest, so it gives the structures, bond lengths and charges. The other functionals' energies are single points on those structures, with hybrids only where the slab has a gap. A lower pose or path may exist, and only a few sorts of first reaction were searched. On a layer those were up to three sorts at what is left of the surface, and one attack on the inhibitor.", "known_errors": "Such calculations failed our test of whether they predict a measured selectivity. A kinetic rule, which we fixed beforehand, turned their energies into a call of growth on one surface, on the other, or with no selectivity. It was right for 22 of 50 published cases (44%), where always saying “no selectivity” is right for 25. Of the 25 selective cases it got 6 and had 3 backwards, and it called 9 of the other 25 selective. Where all the functionals agreed it was right for 19 of 38. On 24 further cases it got 11, as does that same guess. This tests the slabs, the energies and that rule together, and says nothing of any one energy's accuracy. The simpler comparisons of rates that are given here weren't tested themselves, and neither they nor the methods' agreement should be read as a forecast of whether or where a film grows. Each surface is one small, ideal patch, which is taken to stay as it is. A rate is that of the most reactive site that was found, however scarce, so a face with few such sites can seem as reactive as one with many. Steps, grain boundaries, dirt, later reactions, the precursor's decomposition in the gas and the growth of nuclei are left out, so a ratio of first steps' rates isn't a film's selectivity. This method's transition states missed our check against measurements: r²SCAN+rVV10 put 18 of 19, mostly of small molecules on silicon and metals, lower against the gas than experiments do, and was off by 0.38 eV on average (76% of their mean size, or 3.7 decades in a rate at 250 °C), and rev-vdW-DF2 by 0.30 eV (59%). A second check judged r²SCAN+rVV10's mean errors by pass marks that we fixed beforehand. Its measurements are mostly of small molecules, and its desorptions mostly of weakly bound ones, near 200 K. The 55 free-energy barriers to desorption from metals were 22% off, mostly too high, which passes, but is no better than guessing one value for all (rev-vdW-DF2 was 30% off, mostly too low, and misses). Without Au and Ag r²SCAN+rVV10's error is 32%, which would miss. The 31 on bare oxides and graphite were 18% off, which passes (rev-vdW-DF2 was 29% off, and misses). The 20 prefactors of desorption were 1.5 decades off, mostly too high, which only just passes, but is no better than guessing one value for all. The 16 free-energy barriers to a first reaction on metals were 26% off, mostly too low, which misses (rev-vdW-DF2 was 26% off, mostly too low, and misses). The 14 free-energy barriers to a layer's decomposition on metals were 51% off, mostly too high, which misses, and is no better than guessing one value for all (rev-vdW-DF2 was 50% off, and misses). The worst was four times too high, in a perfect layer that left its fragments no free site, and 3 more layers gave no value. The 10 chances that a precursor reacts at a collision were 4.2 decades off, too high in 8, which misses, and is no better than guessing one value for all (rev-vdW-DF2 was 4.0 decades off, too high in 8, and misses). About half of those references are our estimates from the dose that saturates a face, whereas the calculation is for its best site. The 12 chances that H₂ or CH₄ reacts at a collision with a metal were 1.6 decades off, too high in 12, which passes (rev-vdW-DF2 was 1.0 decades off, too high in 10, and passes). The 43 full layers' densities were 27% off, which misses. On metals the outcome was right for 42 of 43 molecules that react on heating, and 18 of 27 that leave whole, which misses. Another 5 of its slowest cases hadn't ended. No rate was checked for a precursor of Mo, Ru or Hf, on a native oxide, or for any precursor on a layer. The SiOCH slab may not be in its lowest form. ", "definitions": "Energies are electronic ones, in eV, with no zero-point term. A binding energy, a top and a reaction energy count from the surface and the molecule apart, and are negative where they lie lower. A reaction's top is its highest saddle, or what stands in for one, and its products may lie higher still. Its barrier is that top above the whole molecule's bound state, as it's given. No barrier was searched between that state and the gas or a path's start, so the desorption barrier is taken as the binding's size. A reaction's values are those of the site where its path was followed, and its product may lie lower at another. A table of the fastest reaction's rates takes each method's own fastest at each temperature. But on a layer each reaction's way in from the gas was followed too, and gives the top where it's the harder step. A layer's loss counts from the intact layer, with any co-reactant apart. It's that of one of the better-held molecules, so a weaker one may go sooner, and the last ones later. A method that has no value for it is given r²SCAN+rVV10's in the fates. Those and the uptakes are a freshly dosed layer's, before any co-reactant. A star marks what is bound to the surface, and ·H a molecule or ligand that has taken up a hydrogen.", "rates": {"about": "Rates are by transition-state theory, from each named method's energies on r²SCAN+rVV10's structures, with a value for each temperature. The spread is the range of the methods' logarithms. rev-vdW-DF2 and optB88-vdW are close kin, so their agreement shows little. Gases are ideal, with their translation, rigid rotation, symmetry number and spin. Calculated vibrations are r²SCAN+rVV10's harmonic ones, of the whole molecule and of the surface's light atoms that it engages. A small imaginary one counts as real, and any under 50 cm⁻¹ is raised to that. Estimated vibrations come from a rule of ours, which turns a gas's rigid motions into soft vibrations and is fitted to calculated ones, so their prefactors are only typical ones. On 919 calculated states, most of them outside that fit, it misses the free energy's thermal part by 12% on average (about 13-fold in a rate at 280 °C), and by far more with bulky ligands, so it's shifted to match a like calculated state where there is one. For a bulky precursor that is bonded or reacting on an insulator's layer, that shift instead comes from fits of ours to how tightly its structure is held, made on about 4,000 calculated states. With each face left out in turn, they miss those states' thermal part by 5% on average (about threefold in a rate at 250 °C). They're less sure in the most crowded states, and at a top that is no saddle. On a conductor's layer the same fits are used, and are less sure, since they were made on insulators. They're corrected there by half of their mean miss on the clean face, for that precursor or else for others. Every site is taken to cover 0.2 nm², to match the calculated one, to ignore its neighbours and to trap each molecule that strikes it while it's empty. Desorption follows from that by detailed balance. “At once” marks a constant over kT/h, about 10¹³ s⁻¹, where this theory fails and no spread is given. A reaction's rate is how fast an unreacted site is converted for good, if that were its only reaction. A product can fall back until its by-product leaves, or until a further step uses it up, which is assumed to take a second. Only the time that a site spends unreacted is counted, so a rate can exceed that step's. A layer's group that leaves as a molecule counts as lost only once it's in the gas. An H atom that splits off an arriving molecule on a metal is assumed not to return. The rate includes the wait for a molecule, so it can't exceed the collisions, and methods that all reach that limit may still differ on the barrier. Tunnelling, other conformers and a weakly bound molecule's free gliding are left out, so the spread isn't the whole error. These are single steps on an ideal face, and not rates of growth.", "celsius": [150, 250, 350], "pressures_Pa": {"precursor": 10, "inhibitor": 100, "co-reactant": 100}}, "surfaces": {"Cu(111)": {"is": "bare Cu(111)", "work_function_eV": {"r²SCAN+rVV10": 4.93}}, "SiOCH": {"is": "methylated amorphous SiO₂ (a model of SiOCH), with 2.8 Si–CH₃ and 1.4 OH per nm²", "note": "This is one patch of 1.5 nm² of one glass, whose sites differ from each other and from other patches'. It has strained small rings, and hollows about 5 Å deep. Its methyls are all on top, where a real low-k film also has them inside, and often pores.", "slab's_band_edges_from_the_vacuum_eV": {"r²SCAN+rVV10": {"highest_filled": -7.73, "lowest_empty": -1.43}, "HSE06-D3(BJ)": {"highest_filled": -8.57, "lowest_empty": -1.24}}}}, "precursor_on_the_clean_surfaces": {"Cu(111)": {"cell": "0.88 nm², 64 atoms before the gas, 4×4 k-points and 510 eV", "whole_molecule": {"held_by": "no bond or hydrogen bond, going by distances", "shortest_distances_Å": {"its H to the face's Cu": 2.29}, "bader_charge_of_the_bound_molecule_e": -0.06, "binding_energy_eV": {"r²SCAN+rVV10": -1.11, "rev-vdW-DF2": -0.88, "optB88-vdW": -1.16, "spread": "0.28 eV (25%)"}, "vibrations": "calculated", "desorption": {"log10_prefactor_per_second_at_250_C": 16.8, "log10_rate_constant_per_second": {"r²SCAN+rVV10": [4.1, 6.6, 8.2], "rev-vdW-DF2": [6.8, 8.8, 10.0], "optB88-vdW": [3.6, 6.1, 7.8], "spread": [3.2, 2.7, 2.2]}}}, "fastest_reaction_by_r²SCAN+rVV10_at_250_C": {"equation": "Ru(EtCp)₂ → C₁₄H₁₇Ru* + H*, by C–H scission", "doubts": ["Some of these results are doubtful; see the notes after them."], "sort": "scission of one of its C–H bonds", "lengths_at_its_top_Å": {"C–H, parting": 1.61}, "bader_charge_of_the_gas's_atoms_at_its_end_e": -0.65, "barrier_eV": {"r²SCAN+rVV10": 1.07, "rev-vdW-DF2": 1.22, "optB88-vdW": 1.33, "spread": "0.26 eV (24%)"}, "top_eV": {"r²SCAN+rVV10": -0.04, "rev-vdW-DF2": 0.34, "optB88-vdW": 0.17, "spread": "0.38 eV"}, "reaction_energy_eV": {"r²SCAN+rVV10": -1.02, "rev-vdW-DF2": -0.47, "optB88-vdW": -0.62, "spread": "0.55 eV (54%)"}, "vibrations": "calculated and estimated", "log10_prefactor_per_second_at_250_C": 12.4, "notes_on_the_results": {"doubts": ["By r²SCAN+rVV10 at 250 °C its H could return within a second, so its rate holds only if that H is carried off.", "On its path the molecule comes near its periodic image, so the values include that contact."]}}, "log10_rate_of_the_fastest_reaction_per_site_per_second": {"r²SCAN+rVV10": [1.4, 1.3, 1.0], "rev-vdW-DF2": [-2.8, -2.4, -2.1], "optB88-vdW": [-1.5, -0.8, -0.7], "spread": [4.2, 3.7, 3.1]}, "other_reactions": [{"equation": "Ru(EtCp)₂ → Ru(EtCp)* + EtCp*", "doubts": ["Its top is the highest structure on the lowest way through all that DFT's search calculated, and may be no true saddle.", "Some of these results are doubtful; see the notes after them."], "r²SCAN+rVV10": {"reaction_energy_eV": -0.8}, "notes_on_the_results": {"doubts": ["At 250 °C its product mostly falls back.", "On its path the molecule comes near its periodic image, so the values include that contact."]}}]}, "SiOCH": {"cell": "1.45 nm², 109 atoms before the gas, 1×1 k-points and 540 eV", "whole_molecule": {"held_by": "no bond or hydrogen bond, going by distances", "shortest_distances_Å": {"its C to the face's H": 2.1}, "bader_charge_of_the_bound_molecule_e": 0.03, "binding_energy_eV": {"r²SCAN+rVV10": -0.84, "rev-vdW-DF2": -0.77, "optB88-vdW": -1.1, "HSE06-D3(BJ)": -0.97, "ωB97M-V": -0.9, "spread": "0.33 eV (39%)"}, "vibrations": "calculated", "desorption": {"log10_prefactor_per_second_at_250_C": 17.3, "log10_rate_constant_per_second": {"r²SCAN+rVV10": [8.6, 10.3, 11.4], "rev-vdW-DF2": [9.3, 10.9, 11.9], "optB88-vdW": [5.5, 7.8, 9.3], "HSE06-D3(BJ)": [7.0, 9.0, 10.3], "ωB97M-V": [7.8, 9.6, 10.8], "spread": [3.8, 3.1, 2.6]}}}, "fastest_reaction_by_r²SCAN+rVV10_at_250_C": {"equation": "O–H* + Ru(EtCp)₂ → O–Ru(EtCp)* + EtCpH", "doubts": ["Some of these results are doubtful; see the notes after them."], "sort": "exchange of its EtCp with the face's O–H", "lengths_at_its_top_Å": {"O–H, parting": 1.24, "H–C, forming": 1.35, "Ru–O, forming": 2.17}, "barrier_eV": {"r²SCAN+rVV10": 2.02, "rev-vdW-DF2": 1.98, "optB88-vdW": 1.91, "HSE06-D3(BJ)": 2.21, "ωB97M-V": 2.35, "spread": "0.44 eV (22%)"}, "top_eV": {"r²SCAN+rVV10": 1.18, "rev-vdW-DF2": 1.2, "optB88-vdW": 0.81, "HSE06-D3(BJ)": 1.24, "ωB97M-V": 1.44, "spread": "0.63 eV (53%)"}, "reaction_energy_with_the_by_product_in_the_gas_eV": {"r²SCAN+rVV10": 1.98, "rev-vdW-DF2": 1.89, "optB88-vdW": 1.57, "HSE06-D3(BJ)": 1.96, "ωB97M-V": 2.02, "spread": "0.45 eV (23%)"}, "desorption_barrier_of_the_by_product_eV": {"r²SCAN+rVV10": 1.73, "rev-vdW-DF2": 1.62, "optB88-vdW": 1.71, "HSE06-D3(BJ)": 1.57, "ωB97M-V": 1.57, "spread": "0.16 eV (9%)"}, "vibrations": "calculated", "log10_prefactor_per_second_at_250_C": 12.2, "notes_on_the_results": {"doubts": ["A stretch of its way has no located saddle, and a higher one may lie there."]}}, "log10_rate_of_the_fastest_reaction_per_site_per_second": {"r²SCAN+rVV10": [-18.6, -14.5, -11.5], "rev-vdW-DF2": [-17.8, -13.6, -10.9], "optB88-vdW": [-13.9, -10.6, -8.3], "HSE06-D3(BJ)": [-18.7, -14.3, -11.4], "ωB97M-V": [-19.5, -15.1, -12.5], "spread": [5.6, 4.5, 4.2]}}}, "inhibitor_on_the_clean_surfaces": {"Cu(111)": {"cell": "0.88 nm², 64 atoms before the gas, 4×4 k-points and 540 eV", "whole_molecule": {"held_by": "1 bond between its O and the face's Cu", "shortest_distances_Å": {"its O to the face's Cu": 2.18}, "bader_charge_of_the_bound_molecule_e": 0.0, "binding_energy_eV": {"r²SCAN+rVV10": -0.71, "rev-vdW-DF2": -0.52, "optB88-vdW": -0.6, "spread": "0.19 eV (27%)"}, "vibrations": "calculated", "desorption": {"log10_prefactor_per_second_at_250_C": 16.2, "log10_rate_constant_per_second": {"r²SCAN+rVV10": [8.8, 10.2, 11.2], "rev-vdW-DF2": [11.1, 12.1, 12.7], "optB88-vdW": [10.1, 11.3, 12.1], "spread": [2.3, 1.9, 1.5]}}}, "fastest_reaction_by_r²SCAN+rVV10_at_250_C": {"equation": "iPrOH → OiPr* + H*, by O–H scission", "doubts": ["Some of these results are doubtful; see the notes after them."], "sort": "scission of its O–H bond", "lengths_at_its_top_Å": {"O–H, parting": 1.37}, "bader_charge_of_the_gas's_atoms_at_its_end_e": -0.89, "barrier_eV": {"r²SCAN+rVV10": 1.05, "rev-vdW-DF2": 1.11, "optB88-vdW": 1.15, "spread": "0.10 eV (10%)"}, "top_eV": {"r²SCAN+rVV10": 0.34, "rev-vdW-DF2": 0.59, "optB88-vdW": 0.55, "spread": "0.25 eV (74%)"}, "vibrations": "calculated", "log10_prefactor_per_second_at_250_C": 12.8, "notes_on_the_results": {"doubts": ["By r²SCAN+rVV10 at 250 °C its H could return within a second, so its rate holds only if that H is carried off.", "Its reaction energy is that of a lower form of the product, to which no way was calculated."]}}, "log10_rate_of_the_fastest_reaction_per_site_per_second": {"r²SCAN+rVV10": [-0.8, -0.4, 0.0], "rev-vdW-DF2": [-3.8, -2.7, -2.0], "optB88-vdW": [-3.3, -2.3, -1.6], "spread": [3.0, 2.3, 2.0]}, "other_reactions": [{"equation": "iPrOH → C₃H₇O* + H*, by C–H scission", "doubts": ["Some of these results are doubtful; see the notes after them."], "notes_on_the_results": {"doubts": ["Its reaction energy is that of a lower form of the product, to which no way was calculated."]}}]}, "SiOCH": {"cell": "1.45 nm², 109 atoms before the gas, 1×1 k-points and 540 eV", "whole_molecule": {"held_by": "1 hydrogen bond between its O and the face's H and 1 hydrogen bond between its H and the face's O", "shortest_distances_Å": {"its O to the face's H": 1.7, "its H to the face's O": 2.22}, "bader_charge_of_the_bound_molecule_e": 0.03, "binding_energy_eV": {"r²SCAN+rVV10": -0.84, "rev-vdW-DF2": -0.79, "optB88-vdW": -0.96, "HSE06-D3(BJ)": -0.85, "ωB97M-V": -0.86, "spread": "0.17 eV (20%)"}, "vibrations": "calculated", "desorption": {"log10_prefactor_per_second_at_250_C": 17.0, "log10_rate_constant_per_second": {"r²SCAN+rVV10": [8.3, 10.0, 11.1], "rev-vdW-DF2": [8.9, 10.5, 11.5], "optB88-vdW": [6.9, 8.8, 10.1], "HSE06-D3(BJ)": [8.2, 9.9, 11.0], "ωB97M-V": [8.1, 9.9, 11.0], "spread": [2.0, 1.7, 1.4]}}}, "fastest_reaction_by_r²SCAN+rVV10_at_250_C": {"equation": "OH* + iPrOH → OiPr* + H₂O", "sort": "condensation of its O–H with the face's O–H group", "lengths_at_its_top_Å": {"O–H, parting": 1.13, "Si–O, parting": 1.87, "H–O, forming": 1.31, "Si–O, forming": 1.79}, "barrier_eV": {"r²SCAN+rVV10": 1.34, "rev-vdW-DF2": 1.33, "optB88-vdW": 1.35, "HSE06-D3(BJ)": 1.42, "ωB97M-V": 1.4, "spread": "0.09 eV (7%)"}, "top_eV": {"r²SCAN+rVV10": 0.49, "rev-vdW-DF2": 0.54, "optB88-vdW": 0.39, "HSE06-D3(BJ)": 0.58, "ωB97M-V": 0.55, "spread": "0.19 eV (39%)"}, "reaction_energy_with_the_by_product_in_the_gas_eV": {"r²SCAN+rVV10": -0.27, "rev-vdW-DF2": -0.27, "optB88-vdW": -0.39, "HSE06-D3(BJ)": -0.32, "ωB97M-V": -0.33, "spread": "0.12 eV (44%)"}, "desorption_barrier_of_the_by_product_eV": {"r²SCAN+rVV10": 0.29, "rev-vdW-DF2": 0.24, "optB88-vdW": 0.3, "HSE06-D3(BJ)": 0.25, "ωB97M-V": 0.27, "spread": "0.06 eV (21%)"}, "vibrations": "calculated", "log10_prefactor_per_second_at_250_C": 11.5}, "log10_rate_of_the_fastest_reaction_per_site_per_second": {"r²SCAN+rVV10": [-6.2, -5.1, -4.3], "rev-vdW-DF2": [-6.8, -5.5, -4.7], "optB88-vdW": [-5.1, -4.1, -3.5], "HSE06-D3(BJ)": [-7.2, -5.9, -5.0], "ωB97M-V": [-6.9, -5.6, -4.7], "spread": [2.1, 1.8, 1.5]}, "other_reactions": [{"equation": "iPrOH → OiPr* + H*, by O–H scission, opening one of the face's Si–O bonds", "notes_on_the_results": {"doubts": ["At 250 °C its product mostly falls back."]}}]}}, "inhibitor_layers": {"Cu(111)": {"form": "a layer of C₃H₇O from iPrOH, held by O–Cu bonds (iPrOH → C₃H₇O* + ½ H₂)", "molecules_in_the_cell": 5, "molecules_per_nm2": 3.4, "height_Å": 4.3, "bonds_to_the_face": {"O–Cu": {"for_each_molecule": 3.0, "mean_Å": 2.02}}, "share_of_the_face_hidden_from_above": 0.8, "widest_opening_from_above_Å": 2.2, "widest_opening_with_one_missing_Å": 3.7, "energy_of_adding_the_first_eV": {"r²SCAN+rVV10": -0.74, "rev-vdW-DF2": -0.42, "optB88-vdW": -0.52, "spread": "0.32 eV (43%)"}, "loss_by_heat": {"equation": "C₃H₇O* → C₃H₆O + H*", "top_eV": {"r²SCAN+rVV10": 1.18, "rev-vdW-DF2": 1.12, "optB88-vdW": 1.17, "spread": "0.06 eV (5%)"}, "reaction_energy_with_the_by_product_in_the_gas_eV": {"r²SCAN+rVV10": 1.11, "rev-vdW-DF2": 0.87, "optB88-vdW": 1.04, "spread": "0.24 eV (22%)"}, "vibrations": "calculated", "log10_rate_per_molecule_per_second": {"r²SCAN+rVV10": [1.7, 4.0, 5.6], "rev-vdW-DF2": [2.4, 4.5, 6.0], "optB88-vdW": [1.7, 4.0, 5.6], "spread": [0.7, 0.5, 0.4]}}, "loss_by_H₂": {"equation": "C₃H₇O* + H₂ → iPrOH + H*", "top_eV": {"r²SCAN+rVV10": 0.46, "rev-vdW-DF2": 0.48, "optB88-vdW": 0.54, "spread": "0.08 eV (17%)"}, "reaction_energy_with_the_by_product_in_the_gas_eV": {"r²SCAN+rVV10": 0.31, "rev-vdW-DF2": 0.18, "optB88-vdW": 0.39, "spread": "0.21 eV (68%)"}, "vibrations": "calculated", "log10_rate_per_molecule_per_second": {"r²SCAN+rVV10": [-1.9, -0.8, -0.1], "rev-vdW-DF2": [-2.2, -1.0, -0.3], "optB88-vdW": [-2.8, -1.5, -0.7], "spread": [0.9, 0.7, 0.6]}}}, "SiOCH": {"form": "a layer of C₃H₇O from iPrOH, held by O–Si bonds, in place of some of the face's OH (iPrOH + OH* → C₃H₇O* + H₂O)", "doubts": ["Some of these results are doubtful; see the notes after them."], "molecules_in_the_cell": 1, "molecules_per_nm2": 0.7, "height_Å": 2.1, "bonds_to_the_face": {"O–Si": {"for_each_molecule": 1.0, "mean_Å": 1.61}}, "share_of_the_face_hidden_from_above": 0.17, "widest_opening_from_above_Å": 10.9, "face's_protons_left_in_the_cell": {"O–H": 1}, "energy_of_adding_the_first_eV": {"r²SCAN+rVV10": -0.27, "rev-vdW-DF2": -0.27, "optB88-vdW": -0.39, "HSE06-D3(BJ)": -0.32, "ωB97M-V": -0.33, "spread": "0.12 eV (44%)"}, "notes_on_the_results": {"doubts": ["By r²SCAN+rVV10 this form wouldn't be taken up in 100 s at 100 Pa and then stay for a second, between 100 and 300 °C, so the layer may not form.", "The layer that we call full hides 17% of the face, not counting the face's own groups, and has an opening 10.9 Å wide. Molecules in another form might fill that."]}}}, "precursor_on_a_full_layer": {"Cu(111)": {"note": "These take the layer as given, though r²SCAN+rVV10 doesn't show it to stay at 150 or 250 or 350 °C.", "cell": "1.48 nm², with 163 atoms in the slab and its layer, 2×2 k-points and a cutoff of 540 eV", "not_searched": ["The products of scission of its Ru–EtCp bond didn't keep their bonds as DFT relaxed them."], "whole_molecule": {"held_by": "no bond or hydrogen bond, going by distances", "shortest_distances_Å": {"its H to an inhibitor's H": 2.29}, "height_of_its_Ru_above_the_undisturbed_layer's_highest_heavy_atom_Å": 3.3, "bader_charge_of_the_bound_molecule_e": 0.01, "binding_energy_eV": {"r²SCAN+rVV10": -0.62, "rev-vdW-DF2": -0.56, "optB88-vdW": -0.79, "spread": "0.23 eV (37%)"}, "vibrations": "estimated", "desorption": {"log10_rate_constant_per_second": {"r²SCAN+rVV10": [12.2, "at once", "at once"], "rev-vdW-DF2": ["at once", "at once", "at once"], "optB88-vdW": [10.2, 11.7, 12.7]}}}, "fastest_reaction_by_r²SCAN+rVV10_at_250_C": {"equation": "Ru(EtCp)₂ → C₁₄H₁₇Ru* + H*, by C–H scission", "doubts": ["Some of these results are doubtful; see the notes after them."], "sort": "scission of one of its C–H bonds", "lengths_at_its_top_Å": {"C–H, parting": 1.8}, "barrier_eV": {"r²SCAN+rVV10": 1.96, "rev-vdW-DF2": 2.18, "optB88-vdW": 2.16, "spread": "0.22 eV (11%)"}, "top_eV": {"r²SCAN+rVV10": 1.34, "rev-vdW-DF2": 1.62, "optB88-vdW": 1.37, "spread": "0.28 eV (21%)"}, "reaction_energy_eV": {"r²SCAN+rVV10": 0.63, "rev-vdW-DF2": 1.02, "optB88-vdW": 0.73, "spread": "0.39 eV (62%)"}, "vibrations": "estimated", "log10_prefactor_per_second_at_250_C": 12.4, "notes_on_the_results": {"doubts": ["By r²SCAN+rVV10 at 250 °C its H could return within a second, so its rate holds only if that H is carried off.", "The search moved inhibitors by up to 1.6 Å across the face, and the energies include that. No barrier to those moves was calculated, so the layer may block more than this shows."]}}, "log10_rate_of_the_fastest_reaction_per_site_per_second": {"r²SCAN+rVV10": [-16.8, -14.0, -12.1], "rev-vdW-DF2": [-20.2, -16.8, -14.4], "optB88-vdW": [-17.2, -14.3, -12.3], "spread": [3.4, 2.8, 2.3]}}, "SiOCH": "It wasn't calculated, since this layer isn't shown to stay at any of these temperatures, by any of the methods."}, "precursor_on_a_layer_with_one_molecule_missing": {"Cu(111)": {"note": "These take the layer as given, though r²SCAN+rVV10 doesn't show it to stay at 150 or 250 or 350 °C.", "cell": "1.48 nm², with 152 atoms in the slab and its layer, 2×2 k-points and a cutoff of 540 eV", "not_searched": ["The products of scission of its Ru–EtCp bond didn't keep their bonds as DFT relaxed them."], "whole_molecule": {"held_by": "no bond or hydrogen bond, going by distances", "shortest_distances_Å": {"its H to the face's Cu": 2.51}, "height_of_its_Ru_above_the_undisturbed_layer's_highest_heavy_atom_Å": 1.2, "bader_charge_of_the_bound_molecule_e": -0.04, "binding_energy_eV": {"r²SCAN+rVV10": -1.04, "rev-vdW-DF2": -0.83, "optB88-vdW": -1.14, "spread": "0.31 eV (30%)"}, "vibrations": "estimated", "desorption": {"log10_prefactor_per_second_at_250_C": 18.2, "log10_rate_constant_per_second": {"r²SCAN+rVV10": [7.2, 9.4, 10.8], "rev-vdW-DF2": [9.7, 11.3, 12.4], "optB88-vdW": [6.0, 8.3, 9.9], "spread": [3.7, 3.0, 2.5]}}}, "fastest_reaction_by_r²SCAN+rVV10_at_250_C": {"equation": "Ru(EtCp)₂ → C₁₄H₁₇Ru* + H*, by C–H scission", "doubts": ["Some of these results are doubtful; see the notes after them."], "sort": "scission of one of its C–H bonds", "lengths_at_its_top_Å": {"C–H, parting": 1.67}, "barrier_eV": {"r²SCAN+rVV10": 1.39, "rev-vdW-DF2": 1.5, "optB88-vdW": 1.59, "spread": "0.20 eV (14%)"}, "top_eV": {"r²SCAN+rVV10": 0.36, "rev-vdW-DF2": 0.67, "optB88-vdW": 0.44, "spread": "0.31 eV (86%)"}, "reaction_energy_eV": {"r²SCAN+rVV10": -0.38, "rev-vdW-DF2": 0.07, "optB88-vdW": -0.15, "spread": "0.45 eV (118%)"}, "vibrations": "estimated", "log10_prefactor_per_second_at_250_C": 13.4, "notes_on_the_results": {"doubts": ["By r²SCAN+rVV10 at 250 °C its H could return within a second, so its rate holds only if that H is carried off.", "The search moved inhibitors by up to 1.5 Å across the face, and the energies include that. No barrier to those moves was calculated, so the layer may block more than this shows."]}}, "log10_rate_of_the_fastest_reaction_per_site_per_second": {"r²SCAN+rVV10": [-4.1, -3.5, -3.0], "rev-vdW-DF2": [-7.8, -6.5, -5.6], "optB88-vdW": [-5.1, -4.3, -3.7], "spread": [3.7, 3.0, 2.6]}}, "SiOCH": "It wasn't calculated, since this layer isn't shown to stay at any of these temperatures, by any of the methods."}, "comparison": {"about": "These are calculated steps on ideal slabs, and no forecast of whether or where a film grows, even where the methods agree. A rule that we built on such steps called 22 of 50 published cases of selective deposition rightly (44%), where always saying “no selectivity” gets 25. What follows comes from the same states as the rates above. The precursor's uptake is how often an empty site gains it for at least a second. Where the bound molecule stays that long, every collision is assumed to count, less any that a calculated saddle before that state turns back. Otherwise it's the collisions times the chance of its likeliest reaction that leaves its central atom there. It has a range where a product can fall back or carry that atom off, or where the whole molecule, if it ignored its neighbours, would fill most sites but leaves within a second, as the further step that uses that state up takes a second or no time. Where r²SCAN+rVV10 has a by-product leave within that second, its calculated exit is the further step, and gives no range. By our own criterion the inhibitor stays where a lone molecule takes the layer's form within 100 s at 100 Pa, and then can't return to the gas within a second. A form that loses an H to a metal, or an acidic one to a bare metallic nitride's N or a metal's adsorbed O (whose hop to the metal is assumed), stays instead unless it's over 0.2 eV uphill in free energy, with that H adsorbed or gone as H₂ at 0.1 Pa, and always where we lack the H's energy. The layer is then taken to be complete, unless heat removes one of its molecules, or takes one over the top of a scission on a metal (other than a β hydrogen's), within a second, which may only thin it, and the precursor then has no rate. Nor has it where a form that wouldn't last crosses such a top, or loses one of two fragments other than H, sooner than it returns to the gas. Otherwise, where no form stays the surface is taken to be clean, though a few molecules may still break there, and where only another form does, whose layer wasn't calculated, the precursor has no rate. A layer is full by our own cut-off on what a further molecule gains, and a missing molecule's site is as it was before the inhibitor came. Further bonds, cross-links and reactions of a molecule's leftover ligands are left out, and only a few sorts of loss were searched. A form that has given off a by-product is assumed not to return, though on a hydroxylated oxide it might, by taking a neighbouring OH's proton.", "the_inhibitor's_fate": {"Cu(111)": {"r²SCAN+rVV10": ["thins or decomposes", "thins or decomposes", "thins or decomposes"], "rev-vdW-DF2": ["reacts too slowly to stay", "reacts too slowly to stay", "doesn't stay"], "optB88-vdW": ["reacts too slowly to stay", "reacts too slowly to stay", "thins or decomposes"]}, "SiOCH": {"r²SCAN+rVV10": ["reacts too slowly to stay", "reacts too slowly to stay", "reacts too slowly to stay"], "rev-vdW-DF2": ["reacts too slowly to stay", "reacts too slowly to stay", "reacts too slowly to stay"], "optB88-vdW": ["reacts too slowly to stay", "reacts too slowly to stay", "reacts too slowly to stay"], "HSE06-D3(BJ)": ["reacts too slowly to stay", "reacts too slowly to stay", "reacts too slowly to stay"], "ωB97M-V": ["reacts too slowly to stay", "reacts too slowly to stay", "reacts too slowly to stay"]}}, "log10_of_the_precursor's_uptake_on_Cu(111)_over_that_on_SiOCH": {"without the inhibitor": {"r²SCAN+rVV10": ["16.4 to 22.8", 15.8, 12.6], "rev-vdW-DF2": ["12.1 to 15.0", 11.2, 8.9], "optB88-vdW": ["9.4 to 18.1", 9.8, 7.6], "spread": [7.8, 6.0, 5.0]}}, "at_250_C": {"the inhibitor": "By r²SCAN+rVV10, on Cu(111) the inhibitor thins or decomposes, and on SiOCH it reacts too slowly to stay. On Cu(111) the layer's form lasts only if the H that it loses is carried off. On Cu(111) heat removes a better-held molecule of the layer in about 10^-4 s (C₃H₇O* → C₃H₆O + H*, +1.1 eV). What that leaves can differ from the calculated gap. On Cu(111) H₂ removes a better-held molecule of the layer in about 10^1 s (C₃H₇O* + H₂ → iPrOH + H*, +0.3 eV). What that leaves can differ from the calculated gap. By rev-vdW-DF2 and optB88-vdW, on Cu(111) it reacts too slowly to stay.", "without the inhibitor": "By r²SCAN+rVV10, on Cu(111) the precursor is taken up by reacting (Ru(EtCp)₂ → C₁₄H₁₇Ru* + H*, by C–H scission), at about 10^1 s⁻¹. On Cu(111) that holds only if the H that it loses doesn't return. On SiOCH the precursor is taken up by reacting (O–H* + Ru(EtCp)₂ → O–Ru(EtCp)* + EtCpH), at under 10^-10 s⁻¹. On SiOCH part of that reaction's way has no calculated top, so the rate may be too high. Its calculated uptake is at least tenfold faster on Cu(111) by all 3 methods."}}, "run_times": {"about": "Measured hours of all the calculations that this pair draws on, most of which other records share. A card is a GPU.", "programs": ["dft", "dft", "PET-MAD-S 1.6.0", "dft-python", "simple-dftd3 1.7"], "r²SCAN+rVV10": {"core_hours": 2439.69, "card_hours": 0.04}, "rev-vdW-DF2": {"core_hours": 241.39}, "optB88-vdW": {"core_hours": 269.3}, "HSE06-D3(BJ)": {"core_hours": 3.97, "card_hours": 0.07}, "ωB97M-V": {"core_hours": 9.5, "card_hours": 0.15}, "searches, and other runs": {"core_hours": 691.89, "card_hours": 0.21}}}